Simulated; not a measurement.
{"formula": "BaCaZr2O6", "space_group": "P4/mmm", "property": "orbital make-up of the electronic states", "method": {"name": "r²SCAN, with Löwdin's projections of the states", "program": "our DFT code", "known_error": "In our tests on 61 crystals, our DFT code and VASP agreed within 0.05 eV on a centre and 1 point on a share nine times in ten, but another choice of orbitals often changes a share by 10 to 60% of itself, and typically moves a centre by 0.1 eV, or by 0.3 for an early metal's d and 0.7 for a metal's p."}, "notes": ["Our DFT code projects the states on free atoms' orbitals, made orthogonal by Löwdin's method, and our own script averages over energy, so counts and shares are approximate.", "A shell's centre is the mean energy of the middle 80% of its filled states, over all its element's atoms, and its marks are the means around their 10% and 90% points. Its count includes its share of the bonds, so a formally empty shell has one too.", "What a shell has below the lowest energy that is counted, as in the 2s bands of N, O and F, is left out, so its count can be short.", "Energies are from the valence-band top, and states are counted down to −12 eV, or −17 for Ba 5p. A shell may have gaps between its marks, so its centre is a mean and needn't be a level. Weight in a distant band can pull a mark far out, and the centre too.", "The shares of the highest filled and the lowest empty state are means over any states that are degenerate with them. Those within 0.3 eV can differ, since a flatter band nearby can outweigh that state.", "The rest of the states lies in shells that aren't named, such as most elements' outer s, or in no orbital, as between the atoms. Most metals' empty p shells aren't projected on, so their neighbours' counts and shares take in part of that weight.", "The empty d shells of Ba and Ca are projected on for the shares, and not for the counts.", "The d shells of Ba and Ca are wide enough to take in part of the neighbours' states, so their weight in the filled states can be too high.", "These states are calculated without spin–orbit coupling, which would split Ba 5p.", "The remaining notes are on the crystal's structure and ground state.", "The gap in r²SCAN is typically 20 to 30% too narrow, by our tests."], "caution": "The crystal's structure or ground state is in some doubt; see the notes after the results.", "values": {"filled_shells": {"Ba 5p": {"electrons_per_atom": 5.9, "centre_eV": -10.86, "lower_mark_eV": -11.0, "upper_mark_eV": -10.2}, "Zr 4d": {"electrons_per_atom": 1.8, "centre_eV": -2.93, "lower_mark_eV": -3.8, "upper_mark_eV": -1.7}, "O 2p": {"electrons_per_atom": 5.1, "centre_eV": -1.8, "lower_mark_eV": -3.5, "upper_mark_eV": -0.5}}, "shares_within_0.3_eV_of_the_valence_band_top_percent": {"O 2p": 97, "Ca 3d": 1, "Ba 5d": 1, "the rest": 1}, "shares_within_0.3_eV_of_the_conduction_band_bottom_percent": {"Zr 4d": 82, "Ca 3d": 8, "Ba 5d": 7, "O 2p": 2, "the rest": 1}, "shares_of_the_highest_filled_state_percent": {"O 2p": 99, "the rest": 1}, "shares_of_the_lowest_empty_state_percent": {"Zr 4d": 82, "Ca 3d": 9, "Ba 5d": 8}}, "structure": {"cell": {"a": 4.158, "c": 8.312}, "sites": [["Ba", "1a", 0, 0, 0], ["Ca", "1b", 0, 0, 0.5], ["Zr", "2h", 0.5, 0.5, 0.2556], ["O", "1c", 0.5, 0.5, 0], ["O", "1d", 0.5, 0.5, 0.5], ["O", "4i", 0, 0.5, 0.2608]], "relaxed_in": "r²SCAN", "starting_structure": "a calculated one from the Materials Project"}, "ground_state": {"method": "r²SCAN", "program": "our DFT code", "energy_above_hull_meV_per_atom": 98, "magnetic_order": "none"}, "notes_on_the_results": {"notes": ["The highest energy at which Ba 5p holds most of the states is −10.67 eV, and the next band begins 6.65 eV above that.", "The remaining notes are on the crystal's structure and ground state.", "Another structure of this formula, one from the Materials Project in space group Imm2, lies 54 meV per atom below the crystal."]}, "run_times": {"this_property": ["Our DFT code, r²SCAN single point with density of states, 2 runs (10 atoms, 108 k-points, 1,183-point k-mesh for the density of states): 7 to 9 s each on 16 vCPUs (AMD EPYC).", "Of these, the runs added for the analysis of the shells (methods run: r²SCAN) used 1.9 vCPU-minutes.", "Of these, the runs added for the analysis of the band edges (methods run: r²SCAN) used 2.4 vCPU-minutes.", "A calculation may also rest on runs that weren't added for it."]}}